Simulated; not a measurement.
{"formula": "TiPN3", "space_group": "C2/c", "property": "effective masses", "method": {"name": "r²SCAN without spin–orbit coupling or phonons, as the bare bands' conductivity masses, averaged over each edge's carriers at 300 K", "program": "The DFT code and BoltzTraP2 26.3.1"}, "notes": ["A carrier's mass is the harmonic mean over directions.", "The distance to the next band is the least at one k-point, among the states within 0.1 eV of the edge.", "Coordinates of k are in the reciprocal axes of the conventional cell."], "caution": "Some of these results are doubtful; see the notes after them.", "structure": {"cell": {"a": 9.349, "b": 8.65, "c": 4.965, "beta": 101.72}, "sites": [["Ti", "4e", 0, 0.104, 0.25], ["Ti", "4e", 0, 0.7156, 0.25], ["P", "8f", 0.2004, 0.413, 0.2936], ["N", "8f", 0.12, 0.0953, 0.6386], ["N", "8f", 0.1197, 0.2656, 0.1309], ["N", "8f", 0.1455, 0.4355, 0.5913]], "relaxed_in": "r²SCAN", "starting_structure": "a calculated one from the Materials Project"}, "values": {"electron_mass_mₑ": 1.2, "electron_masses_by_direction_mₑ": {"at 28° from [101]": 1.1, "at 7° from [10−1]": 1.2, "along b": 1.4}, "electron_density_of_states_mass_mₑ": 3.6, "effective_density_of_conduction_states_at_300_K_per_cm3": 1.7e+20, "conduction_bottom_at": "zone-boundary point k = (0.5, 0.5, −0.5)", "distance_to_the_next_conduction_band_eV": 0.0, "hole_mass_mₑ": 1.1, "hole_masses_by_direction_mₑ": {"at 20° from c": 0.73, "along b": 1.2, "at 20° from the normal to the bc plane": 1.9}, "hole_density_of_states_mass_mₑ": 1.8, "effective_density_of_valence_states_at_300_K_per_cm3": 5.9e+19, "valence_top_at": "zone-boundary point k = (1, 0, 0)", "distance_to_the_next_valence_band_eV": 0.0}, "ground_state": {"method": "r²SCAN", "program": "dft", "energy_above_hull_meV_per_atom": 76, "magnetic_order": "none"}, "notes_on_the_results": {"notes": ["The gap of these bands, 0.86 eV, is well under HSE06's with spin–orbit coupling, 1.66, so their edges may be other states than the real ones, or have other shapes.", "The remaining notes are on the crystal's structure and ground state.", "Started from a learned potential's guess instead, DFT relaxes the crystal into another form, with space group C2/c and 10.47 Å³ per atom, which is 76 meV per atom lower.", "The crystal lies 76 meV per atom above another structure of this formula, one from our own calculations in space group C2/c too but with its atoms arranged differently.", "At its size, the gap in r²SCAN is typically 20 to 40% too narrow, by our tests, and can be under half the real one."], "on_the_method": {"known_error": "These bands' gap is far from HSE06's, which our tests don't cover, and a light band's mass can then be off by a factor of two or more."}}, "run_times": {"this_property": ["r²SCAN single point with band energies, 5 runs (20 atoms, 120 k-points): from 13 s (bands at 93 k-points) to 20 s (bands at 320 k-points) on 16 vCPUs (AMD EPYC), summing to 86 s.", "BoltzTraP2, band interpolation and Boltzmann transport (20 atoms, 4 bands, 604 irreducible k-points): 8 s on 4 vCPUs (AMD EPYC).", "Together these used 23 vCPU-minutes."]}}